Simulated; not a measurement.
{"formula": "CrTi2Se6", "space_group": "C2/m", "property": "surface energy and work function", "of": {"face": "(2 0 -1)", "termination": "3 Se, with CrTi2 at 1.53 Å beneath it as cut"}, "method": {"name": "r²SCAN+rVV10 on a slab", "program": "dft", "known_error": "In our r²SCAN tests on four faces of Fe and Ni, work functions were 0.25 to 1.0 eV too low, and Fe's mean surface energy matched measurement; other magnets' are untested."}, "notes": ["The slab was started in the crystal's magnetic order, and no other was tried at the face.", "The surface stress is rough: in our test on one face of a metal, it went from 0.8 to 1.9 N/m with the mesh and the thickness.", "Layers, chains or molecules can stay where the learned potential left them, with forces under the limit, so the outer atoms' moves are unsure.", "The moments are sizes, for each element's outermost atoms, however deep those lie. Each is within a sphere whose radius is about 0.4 of its atom's shortest bond, so a change in that bond at the face changes the value by that alone.", "The cut breaks no bond between nearest neighbours.", "The slab is bare and stoichiometric. A learned potential (PET-OMat) chose its cut and starting positions, from which r²SCAN+rVV10 relaxed it. A reconstruction may have been missed, and no other thickness was tried.", "The remaining notes are on the crystal's structure and ground state.", "Without a U, r²SCAN+rVV10 can turn an insulating sulfide or selenide with moments into a metal, as r²SCAN did GaV₄S₈ in our tests, though most such metals had no gap in HSE06 either.", "r²SCAN+rVV10 can give a metal moments that are too large, or that the real one lacks, and can choose the wrong order."], "caution": "The crystal's structure or ground state is in some doubt; see the notes after the results.", "structure": {"cell": {"a": 16.072, "b": 3.523, "c": 7.413, "beta": 109.03}, "sites": [["Cr", "2a", 0, 0, 0], ["Ti", "4i", 0.3378, 0, 0.6732], ["Se", "4i", 0.1646, 0, 0.0827], ["Se", "4i", 0.168, 0, 0.5794], ["Se", "4i", 0.5009, 0, 0.7582]], "relaxed_in": "r²SCAN+rVV10", "starting_structure": "a calculated one from the Alexandria database", "slab": {"atoms": 18, "thickness_A": 12.5, "surface_cell": {"a": 3.52, "b": 9.15, "gamma": 78.9}}}, "values": {"surface_energy_J_per_m2": 0.16, "cleavage_energy_meV_per_A2": 20.5, "work_function_eV": 5.96, "tensile_surface_stress_averaged_over_directions_N_per_m": 0.3, "outer_atoms_move_out_from_slab_middle_A": {"Se": 0.04}, "moment_within_spheres_of_topmost_atoms_μB": {"Cr": 2.68}, "their_moment_within_spheres_in_the_crystal_μB": {"Cr": 2.69}}, "ground_state": {"method": "r²SCAN+rVV10", "program": "dft", "energy_above_hull_meV_per_atom": 19, "magnetic_order": "ferromagnetic", "kind_of_order_is_decided_in_this_method": false}, "notes_on_the_results": {"notes": ["The remaining notes are on the crystal's structure and ground state.", "The magnetic order is undecided, since the lowest states are too close to rank with confidence."]}, "run_times": {"this_property": ["The learned potential PET-OMat, first guess at the structure, which DFT may not use (9 atoms): 15 s on 4 vCPUs (AMD EPYC).", "The learned potential PET-OMat, screening and relaxations of candidate slabs (at most 96 atoms, 16 faces): 4.0 min on 16 vCPUs (AMD EPYC).", "r²SCAN+rVV10 relaxation in a fixed cell (18 atoms, 44 k-points, spin-polarised, cell with vacuum, 4 steps): 1.7 min on 16 vCPUs (Intel Xeon).", "r²SCAN+rVV10 single point, 2 runs (spin-polarised): 80 s (9 atoms, 1,056 k-points) and 4.4 min (18 atoms, 96 k-points, cell with vacuum) on 16 vCPUs (Intel Xeon).", "Together these used 3.1 vCPU-hours."]}}